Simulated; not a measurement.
{"formula": "La2Mg4PdAg", "space_group": "Amm2", "property": "relaxed structure and formation energy", "method": {"name": "r²SCAN", "program": "dft", "known_error": "On alloys and other crystals with few anions or none in our tests, it missed measured formation enthalpies by 0.05 eV per atom and volumes by 1.5% on average. Its competing phases and elements may have used any of our builds. Put on one zero, their energies agreed within 0.13 meV per atom in nine of ten, but about one magnetic run in fifty ended in another state."}, "notes": ["A learned potential took the relaxation's first steps, and DFT finished it. No distortion of lower symmetry was looked for, except any that an order of spins or orbitals brings, so the crystal may be unstable against one.", "The hull is built from a list of measured and predicted phases of these elements, in the same method. Most of those were relaxed by a learned potential and then loosely by DFT, which in a few left the potential's cell as it was.", "In our tests the cohesive energies of 22 transition metals missed by 0.4 eV per atom on average, and a compound carries its elements' errors in proportion.", "The states at the Fermi level are averaged over about 0.1 eV.", "A label such as La1 counts that element's sites, in the structure's order.", "Our list of phases has no other structure of this formula, so none was compared."], "structure": {"cell": {"a": 8.306, "b": 4.49, "c": 10.54}, "sites": [["La", "2a", 0, 0, 0], ["La", "2b", 0.5, 0, 0.1155], ["Mg", "4c", 0.1896, 0, 0.7101], ["Mg", "4c", 0.2984, 0, 0.4047], ["Pd", "2a", 0, 0, 0.2786], ["Ag", "2b", 0.5, 0, 0.8284]], "relaxed_in": "r²SCAN", "before_relaxation": {"source": "a calculated one from the Open Quantum Materials Database", "space_group": "Amm2", "cell": {"a": 8.327, "b": 4.424, "c": 10.554}, "sites": [["La", "2a", 0, 0, 0], ["La", "2b", 0.5, 0, 0.119], ["Mg", "4c", 0.1899, 0, 0.7097], ["Mg", "4c", 0.2981, 0, 0.4092], ["Pd", "2a", 0, 0, 0.2834], ["Ag", "2b", 0.5, 0, 0.8306]]}}, "values": {"formation_energy_eV_per_atom": -0.387, "energy_above_hull_meV_per_atom": 2, "cohesive_energy_eV_per_atom": 3.1, "band_gap_eV": 0.0, "states_at_fermi_level_per_eV_per_atom": 0.5, "unenhanced_sommerfeld_coefficient_mJ_per_K2_per_mol_of_atoms": 1.19, "density_g_per_cm3": 4.98, "volume_Å3_per_atom": 24.57, "magnetic_order": "none", "dimensions_of_bonding": 3, "is_polar": true, "nearest_neighbours_Å": {"Mg–Pd": 2.81, "Mg–Ag": 2.86, "La–Pd": 2.94, "La–Ag": 3.03}, "neighbours": {"La1": "3 Pd (1 at 2.94 and 2 at 3.24 Å) and 10 Mg (2 at 3.44, 4 at 3.49 and 4 at 3.52 Å)", "La2": "3 Ag (1 at 3.03 and 2 at 3.17 Å) and 10 Mg (2 at 3.48, 4 at 3.56 and 4 at 3.58 Å)", "Mg1": "2 Pd at 2.84 Å, 1 Ag at 2.86 Å, 4 Mg (1 at 3.15, 2 at 3.17 and 1 at 3.34 Å) and 5 La (1 at 3.44, 2 at 3.52 and 2 at 3.56 Å)", "Mg2": "1 Pd at 2.81 Å, 2 Ag at 2.91 Å, 4 Mg (2 at 3.17, 1 at 3.34 and 1 at 3.35 Å) and 5 La (1 at 3.48, 2 at 3.49 and 2 at 3.58 Å)", "Pd": "6 Mg (2 at 2.81 and 4 at 2.84 Å) and 3 La (1 at 2.94 and 2 at 3.24 Å)", "Ag": "6 Mg (2 at 2.86 and 4 at 2.91 Å) and 3 La (1 at 3.03 and 2 at 3.17 Å)"}, "lowest_mixture_of_other_formulas": [{"formula": "LaMg2Ag", "space_group": "Cmcm", "share_of_atoms": 0.5, "formation_energy_eV_per_atom": -0.238, "structure_is_from": "OQMD"}, {"formula": "LaMg2Pd", "space_group": "Cmcm", "share_of_atoms": 0.5, "formation_energy_eV_per_atom": -0.54, "structure_is_from": "the Materials Project"}], "energy_above_that_mixture_meV_per_atom": 2}, "notes_on_the_results": {"notes": ["The formation energy is relative to double hcp La, hcp Mg, fcc Pd (ferromagnetic in r²SCAN, unlike the real metal; the moments lower that metal by about 10 meV per Pd atom) and fcc Ag.", "No lower state came from starting with parallel or opposed spins."]}, "run_times": {"relaxation_and_ground_state": ["The learned potential PET-MAD, first guess at the structure, which DFT may not use (8 atoms): 9 s on 4 vCPUs (AMD EPYC).", "r²SCAN single point (8 atoms, 75 k-points, spin-polarised): 24 s on 4 vCPUs (AMD EPYC).", "r²SCAN relaxation (8 atoms, 240 k-points, 6 steps): 23 s on 16 vCPUs (AMD EPYC).", "r²SCAN single point, 6 runs (8 atoms): from 13 s (192 k-points, light settings) to 34 s (480 k-points) on 4 vCPUs (AMD EPYC), summing to 2.8 min.", "r²SCAN single point, 4 runs (16 atoms, 96 k-points, spin-polarised, light settings): 19 to 28 s each on 16 vCPUs (AMD EPYC), summing to 93 s.", "r²SCAN single point with band energies (8 atoms, 240 k-points, bands at 193 k-points): 18 s on 16 vCPUs (AMD EPYC).", "Together these used 49 vCPU-minutes."]}}